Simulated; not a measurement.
{"formula": "FrYCdS3", "space_group": "Cmcm", "property": "relaxed structure and formation energy", "method": {"name": "r²SCAN+rVV10", "program": "dft", "known_error": "On compounds with a large volume per atom in our tests, it missed measured formation enthalpies by 0.06 eV per atom and volumes by 1.7% on average."}, "notes": ["The values with spin–orbit coupling rest on a further run, with no atom moved. All the others leave it out.", "The hull is built from a list of measured and predicted phases of these elements, in the same method. Most of those were relaxed by a learned potential and then loosely by DFT, which in a few left the potential's cell as it was.", "A label such as S1 counts that element's sites, in the structure's order.", "Our list of phases has no other structure of this formula, so none was compared.", "Nearly all the compounds of Fr from which the hull is built are copies of like elements' compounds, so a missing competing phase is likelier than usual.", "Francium has no stable isotope, so this crystal is radioactive.", "The gap in r²SCAN+rVV10 is typically 20 to 30% too narrow, by our tests."], "values": {"formation_energy_eV_per_atom": -1.679, "energy_above_hull_meV_per_atom": 3, "band_gap_eV": 3.1, "gap_is_direct": true, "least_direct_gap_eV": 3.1, "density_g_per_cm3": 4.99, "volume_Å3_per_atom": 28.85, "magnetic_order": "none", "formation_energy_with_spin_orbit_eV_per_atom": -1.68, "band_gap_with_spin_orbit_eV": 3.06, "least_direct_gap_with_spin_orbit_eV": 3.06, "dimensions_of_bonding": 3, "is_polar": false, "nearest_neighbours_Å": {"Cd–S": 2.48, "Y–S": 2.78, "Fr–S": 3.56}, "neighbours": {"Fr": "8 S (2 at 3.56, 2 at 3.69 and 4 at 3.80 Å)", "Y": "6 S (4 at 2.78 and 2 at 2.81 Å) [YS₆ octahedron, angles 84 to 96°]", "Cd": "4 S (2 at 2.48 and 2 at 2.56 Å) [CdS₄ tetrahedron, angles 105 to 127°]", "S1": "2 Cd at 2.56 Å, 2 Y at 2.81 Å and 2 Fr at 3.56 Å", "S2": "1 Cd at 2.48 Å, 2 Y at 2.78 Å and 3 Fr (1 at 3.69 and 2 at 3.80 Å)"}, "shortest_distances_of_other_pairs_Å": {"Y–Cd": 3.46, "Fr–Cd": 3.96}, "lowest_mixture_of_other_formulas": [{"formula": "FrYS2", "space_group": "P6_3/mmc", "share_of_atoms": 0.667, "formation_energy_eV_per_atom": -2.13, "structure_is_by_analogy": true}, {"formula": "CdS", "space_group": "P6_3mc", "share_of_atoms": 0.333, "formation_energy_eV_per_atom": -0.786, "structure_is_from": "the Materials Project"}], "energy_above_that_mixture_meV_per_atom": 3}, "structure": {"cell": {"a": 4.122, "b": 15.627, "c": 10.749}, "sites": [["Fr", "4c", 0, 0.2618, 0.25], ["Y", "4a", 0, 0, 0], ["Cd", "4c", 0, 0.5453, 0.25], ["S", "4c", 0, 0.9478, 0.25], ["S", "8f", 0, 0.3845, 0.5434]], "relaxed_in": "r²SCAN+rVV10", "before_relaxation": {"source": "a guess, made by putting other elements into a structure that a learned potential had relaxed, and scaling its cell", "space_group": "Cmcm", "cell": {"a": 4.161, "b": 15.84, "c": 10.758}, "sites": [["Fr", "4c", 0, 0.2666, 0.25], ["Y", "4a", 0, 0, 0], ["Cd", "4c", 0, 0.5546, 0.25], ["S", "4c", 0, 0.9486, 0.25], ["S", "8f", 0, 0.3852, 0.5379]]}}, "notes_on_the_results": {"notes": ["DFT reaches this structure both by itself and after a learned potential has taken the relaxation's first steps. No distortion of lower symmetry was looked for, except any that an order of spins or orbitals brings, so the crystal may be unstable against one.", "Through its 6 S, Y shares edges with 2 Y and 4 Cd, and corners with 2 Y (Y–S–Y 146°). Through its 4 S, Cd shares edges with 4 Y, and corners with 2 Cd (Cd–S–Cd 107°). That count leaves out Fr.", "The formation energy is relative to bcc Fr (a calculated form, as the solid has never been made), hcp Y (ferromagnetic in r²SCAN+rVV10, unlike the real metal; the moments lower that metal by about 40 meV per Y atom), hcp Cd and orthorhombic S₈.", "No moments survive from a start with parallel spins.", "The band gap is direct, at Γ."]}, "run_times": {"relaxation_and_ground_state": ["The learned potential PET-MAD, first guess at the structure, which DFT may not use (12 atoms): 14 s on 4 vCPUs (AMD EPYC).", "r²SCAN+rVV10 single point, 4 runs (12 atoms): from 54 s (24 k-points) to 2.4 min (48 k-points, spin-polarised) on 4 vCPUs (Intel Xeon), summing to 6.5 min.", "r²SCAN+rVV10 relaxation (12 atoms, 48 k-points, 6 steps): 57 s on 16 vCPUs (Intel Xeon).", "r²SCAN+rVV10 relaxation (12 atoms, 20 k-points, 6 steps): 4.0 min on 4 vCPUs (Intel Xeon).", "r²SCAN+rVV10 single point with band energies (12 atoms, 48 k-points, bands at 52 k-points): 20 s on 16 vCPUs (Intel Xeon).", "r²SCAN+rVV10 single point with band energies (12 atoms, 48 k-points, bands at 4 k-points): 58 s on 4 vCPUs (Intel Xeon).", "r²SCAN+rVV10+SOC single point with band energies (12 atoms, 24 k-points, bands at 9 k-points): 87 s on 16 vCPUs (Intel Xeon).", "Together these used 90 vCPU-minutes."]}}